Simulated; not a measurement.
{"material": "amorphous SiO₂/largely crystalline HfO₂ with an oxide layer of 50% Al and 50% Ga", "family": "dipole layers between amorphous silica and largely crystalline hafnia", "design": {"dopant": "Ga", "codopant": "Al", "share": 50}, "added_cations_1e14_per_cm2": {"Al": 3.63, "Ga": 3.63}, "method": "Learned potentials made this structure. NEP89 quenched the two films, and PET-MAD relaxed them, and then, with every mass set to 25 u, melted the middle of the stack at 5000 K, held it at 3200 K for 4.5 ps, cooled it to 1400 K in 9 ps and then to 100 K, and relaxed it. r²SCAN at 500 eV (PAW, Γ point, dipole correction) then relaxed it for up to 12 steps, towards 0.12 eV/Å. Atoms tagged 0 stayed where the potentials put them, and those tagged 2 moved as one body. The undoped stacks' and crystalline oxides' values were calculated beforehand in the DFT code, with the same PAW files. A threshold shift is the vacuum step of a blank, which is the same stack with a layer of HfO₂, less this stack's.", "check_against_measurements": "This method missed its check: for six elements, differences between mean shifts were 0.32 V off, where 0.25 was allowed and predicting no change gives 0.44. That supports a large change's direction, and not its size. The other quantities are unchecked. Measured with Al alone, in other stacks: +40 mV for each 10¹⁴/cm² (Suarez-Segovia et al., IEEE Electron Device Letters), and +0.12 V for 0.56 nm of its oxide (Zheng et al., IEEE Transactions on Electron Devices, 2022). No measured shift was compared for Ga.", "limits": "There is no silicon channel, gate metal or fixed charge, and the layer was put at the interface by hand. The potentials have no explicit long-range electrostatics. PET-MAD's energies favour large dipoles more than r²SCAN's do, so it probably exaggerates differences between layers. The slab's free faces can set its gap. The melt's height is fixed by an assumed volume for each oxide, which the added thickness mostly repeats.", "note": "This is one small glass. Its step scatters from glass to glass by 0.6 to 1.2 V, depending on the layer, so only the mean of many is a prediction. A state's shares are as the DFT code divides it among the atoms, and another division would give other shares.", "zero_of_the_shifts": "The blank only adds HfO₂ to HfO₂, which should shift nothing, yet its vacuum step lies 0.26 ± 0.05 V from that of the stack with no layer, for an unknown cause. So the zero of these shifts is unsure by about that much, and those from the blank were mostly more negative than the measured ones.", "threshold_shift_of_all_cells_V": {"mean": 0.173, "standard_error": 0.076, "cells": 128, "mean_from_the_stack_with_no_layer": 0.437}, "r2SCAN": {"vacuum_step_hafnia_less_silica_eV": -1.084, "slab_gap_eV": 3.997, "highest_filled_state_shares": {"Si": 0.0, "O": 0.96, "Hf": 0.04, "Al": 0.0, "Ga": 0.0}, "lowest_empty_state_shares": {"Si": 0.01, "O": 0.49, "Hf": 0.41, "Al": 0.04, "Ga": 0.05}, "threshold_shift_V": -0.542, "largest_force_left_eV_per_angstrom": 0.053, "dopants": {"Al": {"effective_coordination_number": 3.91, "oxygen_bond_angstrom": 1.783, "share_of_its_oxygens_on_Si": 0.33, "share_of_its_oxygens_on_Hf": 0.6}, "Ga": {"effective_coordination_number": 3.93, "oxygen_bond_angstrom": 1.871, "share_of_its_oxygens_on_Si": 0.43, "share_of_its_oxygens_on_Hf": 0.57}}, "Si_O_Si_bridges": 42, "oxygens_on_one_Si": 13, "O_O_bonds": 0}, "structure_from_the_learned_potentials": {"cell_angstrom": [10.5, 10.5, 29.0], "elements": "Si Si O O Si O O Si O Si Si Si O O O O Si Si O O O O Si O O O O O Si O Si O O O O O Si O Si O Si O O O O O O O O O Si O Si Si Si Si O Si O O O O O Si Si O O O O O O Si O O O O O O Hf O O O O O Hf O O Hf O Hf O O Hf O O O Hf Hf O Hf Hf O O Hf O O O O Hf Hf O Hf Hf Hf O O O O Hf O O O O O O O Hf O Hf Hf O O Hf O O O O Hf Hf Hf O Hf O O Al O Ga O O Al O O O Ga O Ga Al O O O Al Ga O O", "tags": "10011110111001011101001010100101101010011100011111101000111000010011101011221221211222222111112112122221121222212121111222111111212221212121112211111111111111111111", "positions_angstrom": [[9.396, 6.152, 11.262], [10.06, 7.42, 6.517], [2.42, 7.739, 7.655], [3.797, 8.136, 10.014], [2.214, 1.607, 12.268], [0.566, 3.504, 9.608], [6.102, 5.34, 10.452], [6.4, 3.985, 7.063], [5.368, 10.211, 10.537], [4.806, 5.017, 11.525], [4.3, 2.953, 13.674], [7.18, 6.887, 6.21], [9.618, 8.591, 7.569], [4.355, 8.748, 12.489], [2.889, 2.609, 8.579], [0.754, 9.554, 10.268], [0.261, 3.445, 11.164], [7.443, 4.784, 9.778], [6.654, 5.325, 6.121], [1.651, 3.256, 12.091], [2.307, 5.9, 5.86], [6.117, 7.909, 5.48], [6.758, 7.077, 12.38], [0.992, 3.598, 7.053], [3.976, 4.281, 10.26], [8.722, 7.001, 5.651], [10.431, 7.335, 11.108], [6.251, 1.048, 8.627], [8.091, 9.01, 7.933], [8.231, 6.408, 12.365], [3.432, 8.661, 8.505], [2.202, 1.065, 10.759], [3.098, 3.855, 14.282], [0.709, 1.144, 8.501], [7.901, 3.518, 10.636], [4.889, 4.062, 7.633], [0.634, 6.329, 15.48], [2.571, 5.163, 8.334], [4.986, 8.916, 6.105], [10.267, 4.854, 11.743], [1.601, 0.188, 9.509], [9.56, 9.477, 12.364], [0.806, 8.001, 5.613], [0.138, 6.085, 7.278], [6.625, 2.439, 6.482], [5.071, 3.726, 12.488], [7.528, 1.007, 11.074], [9.495, 6.043, 15.753], [1.211, 0.957, 13.302], [8.65, 5.867, 9.865], [4.979, 8.727, 10.969], [2.778, 10.134, 8.498], [0.347, 8.796, 11.675], [1.266, 2.675, 8.388], [3.678, 4.028, 8.699], [6.469, 0.862, 7.002], [5.482, 6.149, 12.668], [8.212, 2.339, 11.646], [0.12, 3.146, 15.082], [7.447, 4.266, 8.262], [7.717, 10.283, 6.946], [4.834, 8.659, 7.711], [3.55, 8.438, 5.418], [6.773, 0.217, 9.908], [1.484, 5.181, 7.108], [7.299, 7.582, 7.696], [3.142, 5.753, 12.155], [7.799, 9.556, 9.419], [7.786, 2.709, 13.13], [5.354, 0.035, 6.077], [9.115, 0.878, 14.708], [2.321, 7.546, 6.04], [2.471, 0.633, 19.882], [0.82, 0.372, 16.028], [3.708, 4.261, 23.531], [6.154, 7.755, 23.578], [7.799, 7.708, 19.957], [6.473, 6.003, 21.766], [7.59, 0.755, 22.046], [1.383, 5.352, 16.583], [3.752, 6.0, 21.57], [6.743, 0.154, 13.793], [5.289, 10.236, 18.896], [9.007, 9.503, 21.569], [7.591, 4.254, 22.052], [8.961, 7.756, 23.527], [3.707, 0.756, 23.521], [2.342, 7.752, 22.048], [6.148, 0.751, 23.571], [7.884, 7.441, 16.33], [5.969, 3.013, 18.089], [0.912, 7.795, 16.142], [3.549, 9.561, 19.43], [9.281, 2.092, 17.373], [8.955, 0.757, 23.523], [10.266, 7.258, 19.066], [6.458, 1.151, 18.33], [10.255, 6.003, 23.155], [2.421, 7.911, 19.866], [2.342, 4.254, 22.052], [5.007, 9.501, 23.15], [6.472, 2.505, 21.764], [1.227, 9.504, 21.768], [7.158, 1.927, 14.803], [2.587, 2.561, 17.228], [6.152, 4.25, 23.582], [6.897, 8.19, 13.586], [9.001, 2.508, 21.57], [5.004, 6.002, 23.158], [2.338, 0.755, 22.05], [3.752, 2.511, 21.572], [9.49, 3.968, 16.415], [7.593, 7.753, 22.052], [9.216, 2.675, 19.402], [1.223, 6.003, 21.761], [10.344, 10.294, 18.404], [8.843, 8.902, 15.291], [7.528, 3.76, 15.931], [1.499, 1.218, 18.113], [8.959, 4.261, 23.528], [3.755, 9.501, 21.566], [1.222, 2.504, 21.761], [7.222, 0.674, 16.569], [4.112, 9.885, 15.118], [4.627, 5.103, 16.653], [2.653, 10.026, 17.659], [2.49, 9.162, 15.894], [0.576, 2.39, 19.398], [10.254, 9.503, 23.157], [8.597, 5.895, 19.387], [0.904, 7.751, 23.578], [0.898, 0.755, 23.579], [5.004, 2.504, 23.157], [7.846, 4.17, 19.988], [0.902, 4.251, 23.578], [2.594, 5.169, 18.84], [3.711, 7.754, 23.52], [9.31, 8.996, 19.504], [10.253, 2.504, 23.155], [1.755, 6.802, 18.334], [7.947, 0.933, 19.678], [9.225, 10.481, 16.629], [6.478, 9.502, 21.758], [9.001, 6.005, 21.569], [4.407, 6.816, 16.101], [3.346, 7.643, 17.288], [8.344, 9.644, 13.655], [9.844, 2.19, 11.578], [6.004, 7.495, 15.969], [6.276, 4.423, 17.113], [7.382, 5.824, 17.68], [6.376, 7.921, 11.033], [9.752, 4.521, 18.364], [5.403, 9.396, 13.984], [3.355, 7.375, 14.777], [3.0, 7.448, 12.959], [2.073, 4.734, 13.192], [3.682, 1.646, 12.894], [8.293, 8.873, 17.715], [5.278, 2.459, 14.84], [0.307, 1.463, 14.661], [2.95, 4.288, 17.246], [1.598, 8.585, 12.694], [1.069, 5.936, 13.989]]}, "structure_after_r2SCAN": {"cell_angstrom": [10.5, 10.5, 29.0], "elements": "Si Si O O Si O O Si O Si Si Si O O O O Si Si O O O O Si O O O O O Si O Si O O O O O Si O Si O Si O O O O O O O O O Si O Si Si Si Si O Si O O O O O Si Si O O O O O O Si O O O O O O Hf O O O O O Hf O O Hf O Hf O O Hf O O O Hf Hf O Hf Hf O O Hf O O O O Hf Hf O Hf Hf Hf O O O O Hf O O O O O O O Hf O Hf Hf O O Hf O O O O Hf Hf Hf O Hf O O Al O Ga O O Al O O O Ga O Ga Al O O O Al Ga O O", "tags": "10011110111001011101001010100101101010011100011111101000111000010011101011221221211222222111112112122221121222212121111222111111212221212121112211111111111111111111", "positions_angstrom": [[9.48, 6.07, 11.235], [10.06, 7.42, 6.517], [2.42, 7.739, 7.655], [3.798, 8.105, 9.998], [2.302, 1.502, 12.247], [0.623, 3.499, 9.638], [6.16, 5.276, 10.448], [6.4, 3.985, 7.063], [5.382, 10.152, 10.537], [4.884, 4.913, 11.522], [4.474, 2.796, 13.639], [7.18, 6.887, 6.21], [9.618, 8.591, 7.569], [4.397, 8.653, 12.472], [2.889, 2.609, 8.579], [0.825, 9.518, 10.305], [0.325, 3.37, 11.193], [7.501, 4.713, 9.792], [6.654, 5.325, 6.121], [1.709, 3.145, 12.135], [2.307, 5.9, 5.86], [6.117, 7.909, 5.48], [6.806, 6.982, 12.321], [0.992, 3.598, 7.053], [4.024, 4.234, 10.248], [8.722, 7.001, 5.651], [10.535, 7.231, 11.045], [6.251, 1.048, 8.627], [8.091, 9.01, 7.933], [8.3, 6.362, 12.312], [3.432, 8.661, 8.505], [2.266, 1.058, 10.712], [3.298, 3.706, 14.289], [0.709, 1.144, 8.501], [7.941, 3.456, 10.675], [4.889, 4.062, 7.633], [0.794, 6.028, 15.527], [2.571, 5.163, 8.334], [4.986, 8.916, 6.105], [10.296, 4.762, 11.774], [1.605, 0.175, 9.506], [9.636, 9.312, 12.37], [0.806, 8.001, 5.613], [0.138, 6.085, 7.278], [6.625, 2.439, 6.482], [5.19, 3.586, 12.429], [7.524, 0.971, 11.082], [9.673, 5.715, 15.814], [1.318, 0.748, 13.218], [8.729, 5.772, 9.845], [4.998, 8.659, 10.946], [2.778, 10.134, 8.498], [0.436, 8.676, 11.672], [1.266, 2.675, 8.388], [3.678, 4.028, 8.699], [6.469, 0.862, 7.002], [5.566, 6.027, 12.665], [8.284, 2.258, 11.66], [0.341, 2.796, 15.088], [7.447, 4.266, 8.262], [7.717, 10.283, 6.946], [4.834, 8.659, 7.711], [3.55, 8.438, 5.418], [6.768, 0.203, 9.907], [1.484, 5.181, 7.108], [7.299, 7.582, 7.696], [3.248, 5.605, 12.163], [7.801, 9.548, 9.418], [7.96, 2.554, 13.188], [5.354, 0.035, 6.077], [9.284, 0.568, 14.734], [2.321, 7.546, 6.04], [2.746, 0.218, 19.907], [1.036, -0.028, 15.975], [4.011, 3.812, 23.548], [6.457, 7.306, 23.595], [8.082, 7.294, 19.979], [6.776, 5.554, 21.783], [7.893, 0.306, 22.063], [1.551, 4.987, 16.565], [4.056, 5.551, 21.587], [6.874, -0.002, 13.807], [5.52, 9.858, 18.879], [9.31, 9.054, 21.586], [7.894, 3.805, 22.069], [9.264, 7.306, 23.544], [4.01, 0.307, 23.538], [2.645, 7.303, 22.065], [6.452, 0.301, 23.588], [8.082, 7.087, 16.386], [6.162, 2.675, 18.1], [1.092, 7.473, 16.204], [3.807, 9.141, 19.448], [9.584, 1.723, 17.383], [9.258, 0.308, 23.54], [10.524, 6.875, 19.06], [6.664, 0.816, 18.377], [10.558, 5.554, 23.172], [2.707, 7.472, 19.881], [2.645, 3.805, 22.069], [5.31, 9.052, 23.167], [6.775, 2.056, 21.781], [1.53, 9.054, 21.785], [7.348, 1.707, 14.84], [2.776, 2.177, 17.19], [6.455, 3.801, 23.599], [6.933, 8.082, 13.526], [9.304, 2.059, 21.587], [5.307, 5.552, 23.175], [2.642, 0.306, 22.067], [4.055, 2.062, 21.588], [9.774, 3.618, 16.461], [7.896, 7.304, 22.068], [9.496, 2.264, 19.424], [1.526, 5.553, 21.778], [10.585, 9.925, 18.399], [8.947, 8.572, 15.284], [7.785, 3.447, 16.015], [1.749, 0.83, 18.158], [9.262, 3.812, 23.545], [4.058, 9.052, 21.582], [1.525, 2.054, 21.778], [7.443, 0.397, 16.618], [4.244, 9.662, 15.141], [4.854, 4.753, 16.625], [2.862, 9.618, 17.707], [2.664, 8.846, 15.92], [0.856, 1.998, 19.447], [10.557, 9.053, 23.174], [8.866, 5.483, 19.422], [1.207, 7.302, 23.595], [1.201, 0.306, 23.596], [5.307, 2.054, 23.174], [8.128, 3.74, 20.006], [1.205, 3.802, 23.595], [2.841, 4.756, 18.788], [4.014, 7.305, 23.537], [9.561, 8.6, 19.499], [10.556, 2.055, 23.172], [2.016, 6.407, 18.341], [8.198, 0.538, 19.665], [9.42, 10.132, 16.645], [6.781, 9.053, 21.775], [9.304, 5.556, 21.586], [4.608, 6.463, 16.04], [3.564, 7.252, 17.26], [8.441, 9.411, 13.691], [9.91, 2.09, 11.517], [6.236, 7.065, 15.933], [6.5, 4.102, 17.16], [7.596, 5.476, 17.761], [6.379, 7.827, 10.984], [10.035, 4.132, 18.409], [5.492, 9.29, 13.931], [3.532, 7.124, 14.757], [3.099, 7.299, 12.959], [2.237, 4.568, 13.226], [3.775, 1.525, 12.866], [8.514, 8.531, 17.741], [5.478, 2.273, 14.77], [0.489, 1.116, 14.662], [3.191, 3.898, 17.188], [1.671, 8.398, 12.699], [1.2, 5.721, 14.012]]}, "run_times": ["melt and quench of 2 cells with the learned potential PET-MAD, 64 runs (164 atoms): 2,013 to 5,082 s each on 4 vCPUs (AMD EPYC, Intel Xeon).", "r²SCAN relaxation, 128 runs (164 atoms): 107 to 628 s each on 16 vCPUs (AMD EPYC, Intel Xeon).", "HSE06 single point, 4 runs (164 atoms): 346 to 918 s each on 16 vCPUs (AMD EPYC, Intel Xeon)."]}